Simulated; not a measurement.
{"formula": "PdTe", "space_group": "P6_3/mmc", "property": "Bader charges", "method": {"name": "r²SCAN, with Bader's analysis of the density", "program": "our DFT code", "known_error": "In our tests on over 100 crystals, our DFT code's and VASP's mean charges of an element differed by 0.01 e in the median, and by about 0.3 e at most, in perchlorates, where our DFT code's match a calculation with all the electrons."}, "notes": ["A Bader charge is not an oxidation state: in a salt it's usually smaller, and in an alloy it also counts how the atoms share the space.", "Our own script averages the atoms' charges, and gives any maximum of the density on a bond between two like atoms of a non-metal or metalloid to those atoms.", "Electrons between the atoms, as in an electride, count as an atom's unless the density has a maximum there.", "The values leave out spin–orbit coupling."], "caution": "The crystal's structure or ground state is in some doubt; see the notes after the results.", "structure": {"cell": {"a": 4.183, "c": 5.739}, "sites": [["Pd", "2a", 0, 0, 0], ["Te", "2c", "1/3", "2/3", 0.25]], "relaxed_in": "r²SCAN", "starting_structure": "a measured one from the Crystallography Open Database"}, "values": {"mean_charges_e": {"Pd": -0.11, "Te": 0.11}, "mean_basin_volumes_Å3": {"Pd": 17.8, "Te": 25.7}}, "ground_state": {"method": "r²SCAN", "program": "our DFT code", "energy_above_hull_meV_per_atom": 23, "magnetic_order": "none"}, "notes_on_the_results": {"notes": ["The remaining notes are on the crystal's structure and ground state.", "Learned potentials relaxed some other structures of this formula and put them higher, and DFT didn't calculate them, so one may still be lower."]}, "run_times": {"this_property": ["Our DFT code, r²SCAN single point with Bader charges (4 atoms, 3,072 k-points): 17 s on 4 vCPUs (Intel Xeon)."]}}